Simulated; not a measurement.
{"property": "adsorption energy", "adsorbate": "Zr(NMe2)4", "adsorbate_name": "tetrakis(dimethylamido)zirconium", "adsorbate_formula": "C8H24N4Zr", "surface": "bare monoclinic ZrO₂(-111)", "series": ["Adsorption of compounds of Zr on bare monoclinic ZrO₂(-111), changing the ligands", "Adsorption of the compounds M(NMe2)4 on bare monoclinic ZrO₂(-111), changing the central atom M", "Adsorption of Zr(NMe2)4 on bare oxides, changing the oxide", "Adsorption of Zr(NMe2)4 on monoclinic ZrO₂(-111), changing how the surface is ended"], "definition": "The energy of the slab with one adsorbate, less those of the relaxed clean slab and the free adsorbate, so that a negative one means binding. It has no zero-point, thermal or spin–orbit term.", "method": "Plane-wave PAW DFT, with a dipole correction and Gaussian smearing of 0.01 eV, extrapolated to none. r²SCAN+rVV10 relaxed the slabs at a cutoff of 570 eV with the Γ point. rev-vdW-DF2, RPBE-D3, HSE06-D3 and ωB97M-V are self-consistent single points on those structures, at 510 eV (570 for ωB97M-V). D3 is the dftd3 library's, with zero damping for RPBE and Becke–Johnson damping for HSE06. The free adsorbate is in a box, at Γ, relaxed from a conformer that the learned potential OrbMol chose. The DFT code's cutoffs are the middle of a smooth edge, and its single points have its search for lower electronic states. The slab's runs have no spin, and that with the adsorbate was tested for a magnetic state.", "slab": "The slab was cut from the bulk crystal, with 3 trilayers, of which the lowest is held. Its back is bare and relaxed. Its cell has 72 O and 36 Zr, and one adsorbate on one side, which is 0.75 per nm².", "search": "The learned potential PET-MAD with D3 and another learned potential proposed poses from 240 starts and 48 further moves. DFT took a few steps in 11 trials, and went on to relax 4. The search was for the whole molecule, and didn't look for its reactions, whose products may lie much lower. Starts were put in contact, so a barrier may lie between the gas and a structure here.", "known_errors": "Against 25 measured energies of small molecules on bare MgO, TiO₂ and ZnO, r²SCAN+rVV10 passed our check. It missed them by 0.12 eV on average (20% of their mean), always binding too strongly, and changes between like cases by 0.08 eV (23%). The other methods' errors in the energies were 9% in rev-vdW-DF2, 17% in RPBE-D3, 24% in HSE06-D3 and 19% in ωB97M-V. None of those adsorbates had Zr, so this case counts as unchecked. In 76 adsorptions of molecules on silicon and, less often, its oxide and nitride, mostly weak ones, the mean differences from our values corrected to CCSD(T) were 8% (0.05 eV) for r²SCAN+rVV10, 10% for rev-vdW-DF2, 12% for ωB97M-V, 15% for RPBE-D3 and 17% for HSE06-D3. In 70 random cases, two searches that were at least as thorough as this one differed by over 0.05 eV in five (by up to 1.2 eV, or about 50%), and in a sixth only one of them found a minimum with the molecule whole. So a lower structure is missed in a few per cent or more. In 25 cases, 1.3 to 2 times the area moved the energy by 0.02 eV on average (1%), and 0.19 at most. In 27 cases on nine crystalline faces, a slab half as thick again moved it by 0.01 eV on average (1%) and 0.08 at most, but on rutile TiO₂(110) the thickness moved it by up to 0.3 eV (12%).", "adsorption_energy_eV": {"r²SCAN+rVV10": -3.7, "rev-vdW-DF2": -3.07, "RPBE-D3": -2.98, "HSE06-D3": -3.96, "ωB97M-V": -4.07}, "agreement": "The 5 functionals agree on the sign. They span 1.09 eV, or 29% of r²SCAN+rVV10's value.", "lower_product_from_another_start": {"about": "So in r²SCAN+rVV10 the whole adsorbate is at best metastable. The barrier to this wasn't calculated and may be high, and other products may lie lower.", "binding": "It is split into C6H18N3Zr (bonded to the surface's O and Zr) and C2H6N (bonded to the surface's Zr). Within the adsorbate 1 Zr–N bond opened.", "energy_from_the_same_zero_eV": {"r²SCAN+rVV10": -3.98, "rev-vdW-DF2": -3.32, "RPBE-D3": -3.17, "HSE06-D3": -4.35, "ωB97M-V": -4.29}}, "log10_of_the_desorption_rate_per_s": {"about": "Only an estimate, which takes the binding energy for the barrier. Its prefactor of 1e16 per second is assumed, and could be off by two or three powers of ten. Each 0.1 eV of error in the energy is about another, and r²SCAN+rVV10 mostly binds too strongly, so the true rate is probably higher, and may lie outside the range. A reaction may come first.", "150 °C": {"r²SCAN+rVV10": -28, "range_over_the_functionals": [-32, -19]}, "300 °C": {"r²SCAN+rVV10": -17, "range_over_the_functionals": [-20, -10]}}, "in_r²SCAN+rVV10": {"geometry": {"about": "A bond here is a distance within 0.4 Å of the sum of two covalent radii, or 0.3 Å with H.", "binding": "Its Zr is bonded to 2 O of the surface; 2 of its N are each bonded to 1 Zr of the surface.", "bonds_to_the_surface": {"adsorbate Zr (which had bonds to 4 N) to surface O (which had bonds to 2 Zr)": {"ang": [2.19], "bond_index_ICOBI": [0.51]}, "adsorbate N (which had bonds to 2 C and 1 Zr) to surface Zr (which had bonds to 6 O)": {"ang": [2.31, 2.35], "bond_index_ICOBI": [0.46, 0.46]}, "adsorbate Zr (which had bonds to 4 N) to surface O (which had bonds to 3 Zr)": {"ang": [2.38], "bond_index_ICOBI": [0.3]}}, "height_of_its_lowest_N_over_the_outermost_O_ang": 1.09, "its_most_changed_bonds_free_and_adsorbed_ang": {"Zr–N": [[2.059, 2.313], [2.058, 2.248], [2.058, 2.088], [2.058, 2.067]], "C–N": [[1.448, 1.472], [1.443, 1.461], [1.443, 1.457], [1.448, 1.461]], "C–H": [[1.101, 1.114], [1.097, 1.085], [1.097, 1.09], [1.097, 1.09]]}, "largest_move_in_the_slab_but_for_H_ang": {"O": 0.28}, "shortest_distance_to_its_periodic_images_ang": 4.12}, "parts_of_the_energy_eV": {"straining_the_slab": 1.29, "straining_the_adsorbate": 2.37, "between_its_periodic_images_without_the_slab": -0.01, "joining_the_two_in_those_shapes": -7.35}, "rVV10's_term_within_the_whole_eV": -1.12, "bader_charges_e": {"net_on_the_adsorbate's_atoms": 0.1, "at_its_closest_bonds_before_and_after": {"surface O (which had bonds to 2 Zr)": [-1.21, -1.32], "adsorbate N (which had bonds to 2 C and 1 Zr)": [-1.26, -1.27], "surface Zr (which had bonds to 6 O)": [2.65, 2.65], "adsorbate Zr (which had bonds to 4 N)": [2.36, 2.5]}}, "dipole_of_the_free_adsorbate_debye": 0.03, "shift_of_the_vacuum_level_on_adsorption_eV": -0.55, "other_relaxed_structures": [{"binding": "Its Zr is bonded to 2 O of the surface; 2 of its N are each bonded to 1 Zr of the surface.", "closest_bonds": ["adsorbate Zr (which had bonds to 4 N) to surface O (which had bonds to 2 Zr), 2.18 Å", "adsorbate N (which had bonds to 2 C and 1 Zr) to surface Zr (which had bonds to 6 O), 2.31 Å"], "energy_from_the_same_zero_eV": -3.6}], "structure": {"about": "In Å, from the slab's nearest atom, with z along the outward normal.", "cell_ang": [[11.97, 0.0, 0.0], [-4.981, 11.115, 0.0], [0.0, 0.0, 33.0]], "adsorbate": ["Zr -1.34 -0.74 1.56", "C -4.37 -1.64 2.10", "N -3.11 -1.14 2.59", "C -3.26 -0.69 3.97", "H -4.78 -2.43 2.75", "H -5.14 -0.85 2.05", "H -4.27 -2.09 1.10", "H -4.12 -0.01 4.07", "H -2.38 -0.15 4.31", "H -3.43 -1.53 4.66", "C 0.29 -3.32 1.17", "N -1.12 -2.98 1.02", "C -1.85 -3.91 1.90", "H 0.50 -4.34 0.79", "H 0.95 -2.58 0.71", "H 0.59 -3.36 2.23", "H -2.92 -3.77 1.82", "H -1.55 -3.77 2.95", "H -1.61 -4.95 1.64", "C -3.27 1.79 1.70", "N -1.90 1.42 1.33", "C -0.98 2.35 1.98", "H -4.00 1.17 1.17", "H -3.49 2.83 1.46", "H -3.44 1.64 2.77", "H 0.05 2.10 1.73", "H -1.17 3.39 1.67", "H -1.09 2.31 3.07", "C 1.46 -0.17 2.86", "N 0.13 -0.73 3.01", "C 0.02 -1.44 4.27", "H 1.56 0.32 1.89", "H 1.68 0.57 3.65", "H 2.23 -0.95 2.93", "H -0.95 -1.94 4.36", "H 0.80 -2.21 4.36", "H 0.14 -0.77 5.13"], "nearest_atoms_of_the_slab": ["O 0.00 0.00 0.00", "Zr -1.50 1.27 -0.94", "O -2.58 3.15 -0.68", "Zr -2.02 -2.90 -1.15", "O -2.64 -0.76 -0.45", "O -0.05 -2.27 -1.50", "O -0.82 -4.67 -1.25", "Zr 1.12 -4.06 -1.57", "O -3.27 -4.47 -0.55", "O -6.22 -3.48 -0.09", "O -0.10 2.80 -0.97", "O -5.53 3.97 -0.11", "O 3.02 -4.47 -0.67", "O -5.66 1.44 -1.22", "O 3.05 -0.68 -0.53", "Zr -2.11 -6.31 -1.02", "Zr 1.18 -0.62 -1.59", "O -4.05 -2.37 -1.97", "Zr -4.52 -0.37 -1.46", "Zr -4.48 3.13 -1.56", "Zr -1.36 4.66 -1.30", "O -6.45 -0.89 -0.98", "O 2.37 -2.47 -2.24", "O -3.28 1.19 -2.18", "O 1.54 -6.04 -2.10", "Zr -5.11 -4.30 -1.53", "Zr 4.23 -2.58 -1.00", "O 0.68 5.14 -1.26"]}}, "orbital_levels_from_the_vacuum_eV": {"about": "A thin slab's edges differ from a thick crystal's, and may be those of either face. An empty level within 1.2 eV of the vacuum is left out.", "r²SCAN+rVV10": {"clean_slab_over_the_whole_zone": {"highest_filled": -6.85, "lowest_empty": -2.74}, "free_adsorbate": {"highest_filled": -4.71}, "with_the_adsorbate_on_the_mesh": {"highest_filled": -4.75, "lowest_empty": -2.21, "shares_of_those_on_the_adsorbate": [0.97, 0.02]}}, "HSE06": {"clean_slab_over_the_whole_zone": {"highest_filled": -7.54, "lowest_empty": -2.34}, "free_adsorbate": {"highest_filled": -5.35}, "with_the_adsorbate_on_the_mesh": {"highest_filled": -5.33, "lowest_empty": -1.86, "shares_of_those_on_the_adsorbate": [0.97, 0.02]}}}, "runs_below": "They are those on the slab with its adsorbate, and any that ran out of memory. The references' had like inputs, and are left out with their warnings. The first steps were stopped after six on purpose, which the DFT code can call a failure.", "run_times": ["run in the DFT code that needed more memory, 4 runs: 66 to 278 s each on 8 vCPUs (AMD EPYC).", "relaxations with a learned potential, and not DFT (145 atoms): 54 s on one shared H100.", "search for poses with the learned potential PET-MAD-S 1.6.0 and D3 (145 atoms): 2,043 s on 16 vCPUs (AMD EPYC).", "r²SCAN+rVV10 first steps from several poses in the DFT code, 4 runs (145 atoms): 179 to 771 s each on 8 vCPUs (AMD EPYC).", "r²SCAN+rVV10 relaxation, 4 runs (145 atoms): 357 to 614 s each on 8 vCPUs (AMD EPYC).", "r²SCAN+rVV10 single point, 3 runs (145 atoms): 190 to 263 s each on 16 vCPUs (AMD EPYC).", "rev-vdW-DF2 and RPBE single points, 2 runs (145 atoms): 63 to 84 s each on 8 vCPUs (AMD EPYC).", "HSE06 single point, 2 runs (145 atoms): 15 to 17 s each on one H200.", "ωB97M-V single point, 2 runs (145 atoms): 31 to 32 s each on one H200."]}